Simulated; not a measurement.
{"title": "Selective deposition: a molecule's loss from a full layer of hexyne [3-hexyne] on bare Cu(111), by H₂ [hydrogen]", "notation": "A star marks what is bound to the surface. Where an atom or a bond is called the face's, it may be the layer's.", "scope": "Only a few sorts of loss were searched, and “the by-product” is whatever leaves the layer. The co-reactant has to react within the layer. Any that splits elsewhere on the metal and diffuses in is left out. No other isomer of what leaves was searched.", "series": [{"series": "Selective deposition: a molecule's loss from a layer of hexyne [3-hexyne] on each surface, by H₂ [hydrogen]", "what_changes": "the surface"}, {"series": "Selective deposition: a molecule's loss from a layer of each inhibitor on bare Cu(111), by H₂ [hydrogen]", "what_changes": "the inhibitor"}, {"series": "Selective deposition: a molecule's loss from a layer of hexyne [3-hexyne] on bare Cu(111), by each co-reactant", "what_changes": "the co-reactant"}], "method": {"slab": "The slab was cut from the bulk crystal, with 4 atomic layers. The lowest 2 are held at the bulk's places. Its pattern was then repeated in a wider cell. It carries a layer of C₆H₉ from hexyne, held by C–Cu bonds (hexyne → C₆H₉* + ½ H₂), with 4 in the cell, or 2.7 per nm². Learned potentials proposed that packing, and it's full by our own criterion. For each sort of loss up to three molecules were tried, from the half that the potential finds better held (or the nearest pairs, for a disulfide), and the easiest is given. A weaker one may go sooner, and the last ones later. For this record DFT relaxed all but the 54 held atoms of the slab's 168 (Cu₁₀₈C₂₄H₃₆), in a periodic cell of 13.08 by 13.08 Å at 120° (1.48 nm²) that is 27.5 Å high.", "dft": "Plane-wave PAW DFT, with a cutoff of 510 eV (around which the plane waves fade out), a 2×2 mesh of k-points shifted from Γ by 0.5 and 0.5 of a step, Gaussian smearing of 0.2 eV and a dipole correction. Each gas is one molecule in a box, at the same cutoff. Structures were converged on r²SCAN+rVV10's own forces, to 0.03 eV/Å unless a doubt says otherwise, by our optimiser, in which a learned potential only chooses the next point. Each energy is then a single point with a search for lower electronic states, magnetic ones included. The values in optB88-vdW, rev-vdW-DF2 and RPBE are such single points on r²SCAN+rVV10's structures, and not those methods' own minima or saddles. RPBE has no dispersion term, so can put a state that dispersion binds, as it does a large adsorbed molecule, far too high.", "search_for_poses": "The bound state is the lowest unreacted one that the searches for reactions met, so only places near the reacting sites were tried.", "search_for_reactions": "The sorts of reaction were chosen by rule, from the molecule's groups and the face's sites. Each was searched with the potential PET-MAD (PET-MAD-S 1.6, learned from r²SCAN without spin), with D3(BJ) added, from many docked starts at a few sites of each kind, by climbing from half-made bonds and by driving them. DFT followed the likeliest paths of the likeliest sorts, going by their tops and by how firmly their products are held. A product is its own path's, and a lower one may lie at another site. A saddle has a negative curvature in DFT, and was followed down on both sides. No barrier was searched for between the gas, the bound state and a path's own start. A lower path, or another reaction altogether, may exist.", "warnings": "The optimiser's points go through the program's interface for dynamics, which can warn of a trajectory's energy whenever the search jumps to an unrelated structure. A real change of electronic state at a given structure shows against its single point, and is then listed as a doubt.", "states": "All of these are r²SCAN+rVV10's, unless a key names another method. An atom's number is its place in the cell, and a bonded neighbour is any atom within about 1.3 times the sum of the covalent radii, which at a saddle can be a mere contact. Energies count from the surface before the step, with any arriving gas far away. An imaginary wavenumber is from DFT's curvature along a direction that the optimiser's model gave, so its size is a lower limit. Where a molecule has no bound empty level, its LUMO is a state of its box. A d band's centre is taken from 10 eV below the Fermi level to 5 eV above. The dipole is the whole cell's, and is positive where its positive end is on top. Lists of vibrations hold the other atoms still, and so can give a smaller imaginary one. Positions are those of the molecule and the atoms that hold it, with the vacuum along +z."}, "known_errors": ["This method's transition states missed our check against measurements: r²SCAN+rVV10 put 18 of 19, mostly of small molecules on silicon and metals, lower against the gas than experiments do, and was off by 0.38 eV on average (76% of their mean size, or 3.7 decades in a rate at 250 °C), and rev-vdW-DF2 by 0.30 eV (59%). A second check judged r²SCAN+rVV10's mean errors by pass marks that we fixed beforehand. Its measurements are mostly of small molecules, and its desorptions mostly of weakly bound ones, near 200 K. The 55 free-energy barriers to desorption from metals were 22% off, mostly too high, which passes, but is no better than guessing one value for all (rev-vdW-DF2 was 30% off, mostly too low, and misses). Without Au and Ag r²SCAN+rVV10's error is 32%, which would miss. The 31 on bare oxides and graphite were 18% off, which passes (rev-vdW-DF2 was 29% off, and misses). The 20 prefactors of desorption were 1.5 decades off, mostly too high, which only just passes, but is no better than guessing one value for all. The 16 free-energy barriers to a first reaction on metals were 26% off, mostly too low, which misses (rev-vdW-DF2 was 26% off, mostly too low, and misses). The 14 free-energy barriers to a layer's decomposition on metals were 51% off, mostly too high, which misses, and is no better than guessing one value for all (rev-vdW-DF2 was 50% off, and misses). The worst was four times too high, in a perfect layer that left its fragments no free site, and 3 more layers gave no value. The 10 chances that a precursor reacts at a collision were 4.2 decades off, too high in 8, which misses, and is no better than guessing one value for all (rev-vdW-DF2 was 4.0 decades off, too high in 8, and misses). About half of those references are our estimates from the dose that saturates a face, whereas the calculation is for its best site. The 12 chances that H₂ or CH₄ reacts at a collision with a metal were 1.6 decades off, too high in 12, which passes (rev-vdW-DF2 was 1.0 decades off, too high in 10, and passes). The 43 full layers' densities were 27% off, which misses. On metals the outcome was right for 42 of 43 molecules that react on heating, and 18 of 27 that leave whole, which misses. Another 5 of its slowest cases hadn't ended. No rate was checked for a precursor of Mo, Ru or Hf, on a native oxide, or for any precursor on a layer.", "Outside the rates, energies are electronic ones, extrapolated to no smearing, with no zero-point, thermal or entropy terms and no spin–orbit coupling. They hold for this slab and coverage, and the slab's size wasn't varied for this case.", "The layer is one small, perfect patch, and its neighbours' rearranging adds noise to every energy. A molecule beside a gap, a step or an earlier loss may go much sooner. One that has made further bonds to the face or to its neighbours, which this layer leaves out, may go much later.", "These are calculated steps on ideal slabs, and no forecast of whether or where a film grows, even where the methods agree. A rule that we built on such steps called 22 of 50 published cases of selective deposition rightly (44%), where always saying “no selectivity” gets 25."], "doubts": ["Some of these results are doubtful; see the notes after them."], "binding": {"value": {"quantity": "adsorption energy, which is negative where it binds. With its sign turned it's the barrier to desorption, if none lies in the way of adsorption"}, "held_by": "no bond or hydrogen bond, going by distances", "shortest_distances_Å": {"its H to the face's Cu": 2.96}, "states": {"the surface alone": {"bonded_neighbours_Å": {"Cu95": "9 Cu at 2.42 to 2.54", "H130": "C124 1.09"}, "bader_charges_e": {"Cu95": -0.03, "H130": 0.01}, "work_function_eV": 3.19, "d_band_centres_from_the_fermi_level_eV": {"Cu95": -2.73}, "dipole_e_Å": 1.44}, "the free molecule": {"bonded_neighbours_Å": {"H169": "H170 0.74", "H170": "H169 0.74"}, "bader_charges_e": {"H169": 0.0, "H170": 0.0}, "homo_lumo_gap_eV": {"r²SCAN+rVV10": 10.91}}, "the bound molecule": {"bonded_neighbours_Å": {"Cu95": "9 Cu at 2.42 to 2.54", "H130": "C124 1.09", "H169": "H170 0.75", "H170": "H169 0.75"}, "bader_charges_e": {"Cu95": -0.03, "H130": 0.01, "H169": -0.03, "H170": 0.01, "sum over the atoms from the gas": -0.02}, "work_function_eV": 3.19, "dipole_e_Å": 1.44}}, "vibrations": {"method": "r²SCAN+rVV10, harmonic, with imaginary wavenumbers written as negative", "moving_atoms": "H2", "zero_point_energy_less_the_reactants_eV": 0.07, "wavenumbers_per_cm": [4322, 323, 285, 277, 208, 99]}, "positions_Å": "Cu95 9.46 8.77 12.10; C124 11.41 6.08 15.17; H130 10.32 6.09 15.19; H169 9.29 8.41 15.77; H170 9.31 8.36 15.02"}, "reactions": [{"sort": "the group's replacement by the co-reactant", "equation": "C₆H₉* + H₂ → hexyne + H*", "reacting_bonds": {"where_the_path's_search_began": "at a Cu atom bonded to two C and nine Cu, for the first molecule that was tried", "bonds_to_form": ["H170–C125"], "bonds_to_break": ["H169–H170"], "pairs_that_the_search_drew_together": ["H169–Cu82"], "bonds_free_to_break_or_stay": ["C125–Cu82", "C126–Cu82", "C126–Cu84", "C126–Cu104", "C127–Cu84", "C127–Cu85", "C127–Cu104"]}, "outcome": "Two saddles were found on the path.", "doubts": ["Some of these results are doubtful; see the notes after them."], "values": [{"quantity": "barrier, from the bound molecule to the highest saddle"}, {"quantity": "energy of the highest saddle, from the reactants apart", "eV": {"r²SCAN+rVV10": 0.56, "optB88-vdW": 0.83, "rev-vdW-DF2": 0.73, "RPBE": 1.06}, "agreement": "The slab's 3 methods with dispersion agree on the sign, and span 0.27 eV, or 48% of r²SCAN+rVV10's value. RPBE, without dispersion, has the same sign as r²SCAN+rVV10."}, {"quantity": "reaction energy with all the products on the surface, from the reactants apart", "eV": {"r²SCAN+rVV10": -1.27, "optB88-vdW": -1.02, "rev-vdW-DF2": -1.05, "RPBE": -0.81}, "agreement": "The slab's 3 methods with dispersion agree on the sign, and span 0.25 eV, or 20% of r²SCAN+rVV10's value. RPBE, without dispersion, has the same sign as r²SCAN+rVV10."}, {"quantity": "reaction energy with the by-product in the gas, from the reactants apart", "eV": {"r²SCAN+rVV10": 0.48, "optB88-vdW": 0.27, "rev-vdW-DF2": 0.24, "RPBE": -1.56}, "agreement": "The slab's 3 methods with dispersion agree on the sign, and span 0.24 eV, or 50% of r²SCAN+rVV10's value. RPBE, without dispersion, has the opposite sign to r²SCAN+rVV10."}, {"quantity": "desorption energy of the by-product, which includes the surface's relaxation afterwards, with no barrier searched for"}], "states": [{"state": "the path's start", "is": "a minimum", "energy_eV": 0.43, "lengths_Å": {"H170–C125": 2.63, "H169–H170": 0.8, "H169–Cu82": 3.45, "C125–Cu82": 2.14, "C126–Cu82": 2.09, "C126–Cu84": 2.12, "C126–Cu104": 2.16, "C127–Cu84": 2.12, "C127–Cu85": 2.05, "C127–Cu104": 2.13}, "other_bonds_since_the_reactants": "Cu94–H169 and Cu94–H170 formed"}, {"state": "saddle 1", "is": "a saddle", "energy_eV": 0.56, "lengths_Å": {"H170–C125": 3.13, "H169–H170": 0.99, "H169–Cu82": 3.7, "C125–Cu82": 2.15, "C126–Cu82": 2.09, "C126–Cu84": 2.11, "C126–Cu104": 2.18, "C127–Cu84": 2.12, "C127–Cu85": 2.05, "C127–Cu104": 2.13}, "angles_deg": {"H169–H170–C125": 142, "Cu82–C125–H170": 65}, "imaginary_wavenumber_per_cm": 610, "bonded_neighbours_Å": {"Cu82": "C126 2.09, C125 2.15, 9 Cu at 2.48 to 2.58", "Cu84": "C126 2.11, C127 2.12, 9 Cu at 2.46 to 2.72", "Cu85": "C127 2.05, 9 Cu at 2.45 to 2.56", "Cu104": "C127 2.13, C126 2.18, 9 Cu at 2.43 to 2.72", "C125": "H133 1.09, C126 1.38, C124 1.50, Cu82 2.15", "C126": "C127 1.35, C125 1.38, Cu82 2.09, Cu84 2.11, Cu104 2.18", "C127": "C126 1.35, C128 1.52, Cu85 2.05, Cu84 2.12, Cu104 2.13", "H169": "H170 0.99, Cu94 1.66", "H170": "H169 0.99, Cu94 1.61"}, "bader_charges_e": {"Cu82": 0.17, "Cu84": 0.18, "Cu85": 0.15, "Cu104": 0.16, "C125": -0.06, "C126": -0.45, "C127": -0.28, "H169": -0.09, "H170": -0.1}, "work_function_eV": 3.18, "dipole_e_Å": 1.45, "other_bonds_since_the_reactants": "Cu94–H169 and Cu94–H170 formed"}, {"state": "intermediate 1", "is": "a minimum", "energy_eV": -0.48, "lengths_Å": {"H170–C125": 2.49, "H169–H170": 2.53, "H169–Cu82": 4.0, "C125–Cu82": 2.2, "C126–Cu82": 2.11, "C126–Cu84": 2.14, "C126–Cu104": 2.18, "C127–Cu84": 2.13, "C127–Cu85": 2.02, "C127–Cu104": 2.15}, "bonded_neighbours_Å": {"Cu82": "H170 1.71, C126 2.11, C125 2.20, 9 Cu at 2.51 to 2.70", "Cu84": "C127 2.13, C126 2.14, 9 Cu at 2.46 to 2.70", "Cu85": "C127 2.02, 9 Cu at 2.46 to 2.55", "Cu104": "C127 2.15, C126 2.18, 9 Cu at 2.43 to 2.70", "C125": "H133 1.09, C126 1.38, C124 1.50, Cu82 2.20", "C126": "C127 1.35, C125 1.38, Cu82 2.11, Cu84 2.14, Cu104 2.18", "C127": "C126 1.35, C128 1.52, Cu85 2.02, Cu84 2.13, Cu104 2.15", "H169": "Cu93 1.65, Cu94 1.73, Cu89 1.75", "H170": "Cu99 1.68, Cu94 1.69, Cu82 1.71"}, "bader_charges_e": {"Cu82": 0.27, "Cu84": 0.18, "Cu85": 0.15, "Cu104": 0.16, "C125": -0.04, "C126": -0.45, "C127": -0.28, "H169": -0.31, "H170": -0.29}, "work_function_eV": 3.18, "dipole_e_Å": 1.44, "other_bonds_since_the_reactants": "Cu82–H170, Cu89–H169, Cu93–H169, Cu94–H169, Cu94–H170 and Cu99–H170 formed"}, {"state": "saddle 2", "is": "a saddle", "energy_eV": -0.07, "lengths_Å": {"H170–C125": 1.69, "H169–H170": 2.84, "H169–Cu82": 3.97, "C125–Cu82": 2.2, "C126–Cu82": 2.03, "C126–Cu84": 2.1, "C126–Cu104": 2.07, "C127–Cu84": 2.13, "C127–Cu85": 2.05, "C127–Cu104": 2.16}, "angles_deg": {"H169–H170–C125": 144, "Cu82–C125–H170": 47}, "imaginary_wavenumber_per_cm": 1066, "bonded_neighbours_Å": {"Cu82": "H170 1.63, C126 2.03, C125 2.20, 9 Cu at 2.48 to 2.57", "Cu84": "C126 2.10, C127 2.13, 9 Cu at 2.46 to 2.72", "Cu85": "C127 2.05, 9 Cu at 2.46 to 2.58", "Cu104": "C126 2.07, C127 2.16, 9 Cu at 2.43 to 2.72", "C125": "H133 1.09, C126 1.43, C124 1.51, Cu82 2.20", "C126": "C127 1.36, C125 1.43, Cu82 2.03, Cu104 2.07, Cu84 2.10", "C127": "C126 1.36, C128 1.52, Cu85 2.05, Cu84 2.13, Cu104 2.16", "H169": "Cu93 1.68, Cu94 1.71, Cu89 1.74", "H170": "Cu82 1.63"}, "bader_charges_e": {"Cu82": 0.21, "Cu84": 0.19, "Cu85": 0.14, "Cu104": 0.18, "C125": -0.05, "C126": -0.45, "C127": -0.3, "H169": -0.31, "H170": -0.15}, "work_function_eV": 3.16, "dipole_e_Å": 1.46, "other_bonds_since_the_reactants": "Cu89–H169, Cu93–H169 and Cu94–H169 formed"}, {"state": "the path's end", "is": "a minimum", "energy_eV": -1.27, "lengths_Å": {"H170–C125": 1.09, "H169–H170": 3.65, "H169–Cu82": 3.98, "C125–Cu82": 2.78, "C126–Cu82": 2.05, "C126–Cu84": 2.14, "C126–Cu104": 2.08, "C127–Cu84": 2.1, "C127–Cu85": 2.09, "C127–Cu104": 2.12}, "bonded_neighbours_Å": {"Cu82": "C126 2.05, 9 Cu at 2.48 to 2.56", "Cu84": "C127 2.10, C126 2.14, 9 Cu at 2.44 to 2.71", "Cu85": "C127 2.09, 9 Cu at 2.46 to 2.57", "Cu104": "C126 2.08, C127 2.12, 9 Cu at 2.43 to 2.71", "C125": "H170 1.09, H133 1.10, C126 1.52, C124 1.53", "C126": "C127 1.38, C125 1.52, Cu82 2.05, Cu104 2.08, Cu84 2.14", "C127": "C126 1.38, C128 1.52, Cu85 2.09, Cu84 2.10, Cu104 2.12", "H169": "Cu93 1.69, Cu94 1.70, Cu89 1.74", "H170": "C125 1.09"}, "bader_charges_e": {"Cu82": 0.14, "Cu84": 0.2, "Cu85": 0.14, "Cu104": 0.19, "C125": 0.07, "C126": -0.4, "C127": -0.39, "H169": -0.31, "H170": -0.02}, "work_function_eV": 3.25, "dipole_e_Å": 1.38, "other_bonds_since_the_reactants": "Cu89–H169, Cu93–H169 and Cu94–H169 formed"}, {"state": "the surface after the step", "is": "a minimum", "lengths_Å": {"H169–Cu82": 3.97}, "bonded_neighbours_Å": {"Cu82": "9 Cu at 2.43 to 2.52", "Cu84": "9 Cu at 2.43 to 2.55", "Cu85": "9 Cu at 2.43 to 2.52", "Cu104": "9 Cu at 2.47 to 2.53", "H169": "Cu93 1.69, Cu94 1.71, Cu89 1.73"}, "bader_charges_e": {"Cu82": -0.05, "Cu84": -0.03, "Cu85": -0.04, "Cu104": -0.04, "H169": -0.31}, "work_function_eV": 3.46, "dipole_e_Å": 1.23, "other_bonds_since_the_reactants": "Cu89–H169, Cu93–H169 and Cu94–H169 formed"}, {"state": "the leaving gas", "is": "a molecule of C₆H₁₀", "lengths_Å": {"H170–C125": 1.09}, "bonded_neighbours_Å": {"C125": "H170 1.09, H133 1.09, C126 1.45, C124 1.53", "C126": "C127 1.21, C125 1.45", "C127": "C126 1.21, C128 1.45", "H170": "C125 1.09"}, "bader_charges_e": {"C125": 0.15, "C126": -0.21, "C127": -0.21, "H170": 0.01}, "homo_lumo_gap_eV": {"r²SCAN+rVV10": 5.89}}], "vibrations_at_its_top": {"method": "r²SCAN+rVV10, harmonic, with imaginary wavenumbers written as negative", "moving_atoms": "C6H11", "zero_point_energy_less_the_reactants_eV": -0.0, "wavenumbers_per_cm": [3134, 3092, 3077, 3077, 3047, 3045, 3002, 2974, 2968, 1656, 1624, 1480, 1470, 1465, 1458, 1452, 1415, 1379, 1374, 1336, 1307, 1270, 1143, 1088, 1075, 1058, 1026, 994, 901, 828, 771, 721, 653, 597, 513, 493, 447, 309, 265, 261, 250, 217, 197, 183, 166, 128, 98, 84, 81, 61, -608]}, "positions_Å": {"saddle 1": "Cu82 -1.44 5.06 12.25; Cu84 0.75 3.68 12.16; Cu85 2.82 5.01 12.17; Cu94 -3.64 3.81 12.09; Cu104 0.75 6.40 12.20; C124 -1.60 6.16 15.18; C125 -1.13 4.98 14.37; C126 0.07 4.95 13.69; C127 1.43 5.01 13.66; C128 2.18 5.01 14.99; C129 2.31 6.43 15.54; H130 -2.69 6.23 15.18; H131 -1.21 7.09 14.78; H132 -1.27 6.06 16.23; H133 -1.56 4.02 14.62; H134 1.64 4.38 15.71; H135 3.17 4.57 14.84; H136 1.32 6.85 15.75; H137 2.79 7.07 14.79; H138 2.90 6.44 16.45; H169 -4.78 3.88 13.30; H170 -4.09 4.58 13.44", "the surface after the step": "Cu82 -1.45 5.07 12.12; Cu84 0.73 3.81 12.10; Cu85 2.85 5.01 12.12; Cu89 -5.84 5.08 12.25; Cu93 -5.80 2.55 12.11; Cu94 -3.64 3.82 12.13; Cu104 0.71 6.28 12.15; H169 -5.08 3.76 13.05"}, "notes_on_the_results": {"doubts": ["The path's start lies 0.49 eV above the adsorbed complex. No path up to it was converged, so a higher saddle may lie there."]}}], "notes_on_the_results": {"doubts": ["The layer is crowded, in that its weakest molecule gains 0.4 eV less than a lone one in r²SCAN+rVV10. Any one molecule's loss can relieve that, so a fast loss may only thin the layer."]}, "run_times": ["r²SCAN+rVV10 relaxation, with the learned potential PET-MAD choosing the steps, 6 runs (154 to 170 atoms): 224 to 548 s each on 16 vCPUs (AMD EPYC).", "r²SCAN+rVV10 single point, with a search for lower electronic states, 11 runs (154 to 170 atoms): 1,020 to 1,826 s each on 16 vCPUs (AMD EPYC, Intel Xeon).", "r²SCAN+rVV10 relaxation of a molecule in the DFT code, with the learned potential PET-MAD choosing the steps, 2 runs (2 to 16 atoms): 15 to 45 s each on 8 vCPUs (AMD EPYC).", "r²SCAN+rVV10 single point of a molecule in the DFT code, with a search for lower electronic states, 2 runs (2 to 16 atoms): 15 to 53 s each on 8 vCPUs (AMD EPYC).", "search for the step's paths with the learned potential PET-MAD and D3(BJ) (170 atoms): 6,004 s on 32 vCPUs (AMD EPYC).", "r²SCAN+rVV10 search for saddles and their ends in the DFT code, with the learned potential PET-MAD choosing the steps (170 atoms): 6,332 s on 16 vCPUs (AMD EPYC).", "anneals by molecular dynamics, and relaxations with a learned potential, and not DFT (154 atoms): 75 s on one shared H100.", "rev-vdW-DF2 single point of a molecule in the DFT code, with a search for lower electronic states, 2 runs (2 to 16 atoms): 9 to 38 s each on 8 vCPUs (AMD EPYC).", "optB88-vdW single point of a molecule in the DFT code, with a search for lower electronic states, 2 runs (2 to 16 atoms): 10 to 32 s each on 8 vCPUs (AMD EPYC).", "RPBE single point of a molecule in the DFT code, with a search for lower electronic states, 2 runs (2 to 16 atoms): 5 to 19 s each on 8 vCPUs (AMD EPYC).", "rev-vdW-DF2 single point, with a search for lower electronic states (168 atoms): 884 s on 16 vCPUs (AMD EPYC).", "optB88-vdW single point, with a search for lower electronic states (168 atoms): 816 s on 16 vCPUs (AMD EPYC).", "RPBE single point, with a search for lower electronic states (168 atoms): 748 s on 16 vCPUs (AMD EPYC).", "rev-vdW-DF2 single points on 6 structures in the DFT code, with a search for lower electronic states (170 atoms): 5,519 s on 16 vCPUs (AMD EPYC).", "optB88-vdW single points on 6 structures in the DFT code, with a search for lower electronic states (170 atoms): 4,221 s on 16 vCPUs (AMD EPYC).", "RPBE single points on 6 structures in the DFT code, with a search for lower electronic states (170 atoms): 4,212 s on 16 vCPUs (AMD EPYC).", "r²SCAN+rVV10 force constants by finite differences in the DFT code, 8 runs (154 to 170 atoms): 476 to 3,619 s each on 16 vCPUs (AMD EPYC, Intel Xeon).", "r²SCAN+rVV10 force constants by finite differences in the DFT code, 2 runs (2 to 16 atoms): 29 to 904 s each on 8 vCPUs (AMD EPYC)."]}